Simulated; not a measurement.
{"formula": "ScSbTe3", "space_group": "Pnma", "property": "point defect", "of": {"defect": "Eu on Sb's site"}, "method": {"name": "HSE06 supercell at one k-point, with the atoms held where r²SCAN+rVV10 left them after a search in PBEsol, and corrected for its size", "program": "VASP 6.6.1, with our DFT code for the band gap and the permittivities, and pydefect 0.10.1 for the correction", "known_error": "Levels of a 4f shell weren't checked against measurement, but in r²SCAN Eu's lay 1.1 and 2.9 eV nearer the valence band, in two crystals, than an empirical model of spectra puts them."}, "notes": ["Charges from 0 to −2 were calculated, in a supercell of 60 atoms whose images lie 10.5 Å apart. There, at one mean-value k-point, away from Γ, VASP relaxed ten defect structures with PBEsol, and then, with r²SCAN+rVV10, the best at each charge that the defect held. A relaxation stops, often at its first step in the second functional, once it is predicted to gain under 4 meV more in the first or 8 meV in the second, and that gain is counted. One that runs out of steps may have up to 50 meV left. The size correction (after Kumagai and Oba) uses a static permittivity of 19 to 35 by axis.", "Each charge's spin was set by Hund's rule. An electron that might trap itself beside it wasn't sought. Only the nearest neighbours are listed, so longer bonds may be left out.", "The remaining notes are on the crystal's structure and ground state.", "Without spin–orbit coupling, a narrow gap in r²SCAN+rVV10 of a compound of Sb, Te, Hg or Tl can be too wide as well as too narrow.", "With spin–orbit coupling a gap in r²SCAN+rVV10 is usually too narrow, so it needn't be nearer the real one than the gap without."], "caution": "Some of these results are doubtful; see the notes after them.", "structure": {"cell": {"a": 10.54, "b": 4.187, "c": 14.708}, "sites": [["Sc", "4c", 0.1518, 0.25, 0.0357], ["Sb", "4c", 0.047, 0.25, 0.6447], ["Te", "4c", 0.1666, 0.25, 0.4688], ["Te", "4c", 0.2885, 0.25, 0.2102], ["Te", "4c", 0.4944, 0.25, 0.6212]], "relaxed_in": "r²SCAN+rVV10", "starting_structure": "a calculated one from the Alexandria database"}, "values": {"host_band_gap_eV": 1.15, "stable_charges": [0, -1], "further_charges_may_be_stable": true, "transition_levels": [{"charges": "0/-1", "above_valence_band_eV": null, "below_conduction_band_eV": null}]}, "ground_state": {"method": "r²SCAN+rVV10", "program": "our DFT code", "energy_above_hull_meV_per_atom": 21, "magnetic_order": "none"}, "notes_on_the_results": {"notes": ["VASP then ran HSE06 on two of the defect's structures and on the perfect cell, with the atoms held. Those are the states that were stable in r²SCAN or might become so, with any other spin that lay lowest in PBEsol but that neither of the two could hold, and the hybrid hasn't tested any other charge. The valence-band top is the perfect cell's highest level, moved by r²SCAN's step from its k-point to the true top, and the gap of 1.2 eV is HSE06's by our DFT code. These values leave out spin–orbit coupling, which narrows the ground state's gap by 0.16 eV.", "A carrier is widely spread in the hybrid. In so small a cell its exchange with itself and the size correction then make its level too deep, so that isn't settled. In our tests such acceptors came out 0.15 to 0.35 eV deeper than measured.", "As the Fermi level rises through the gap, the defect's charge goes from 0 to −1. (0/−1) isn't settled, and came out 0.14 eV above the valence-band top and 1.01 eV below the conduction-band bottom. No positive state was found to be stable in the gap.", "Counting from the valence-band top, the study from r²SCAN+rVV10's energies, in the same gap, has (0/−1) at 0.20 eV.", "At a charge of 0, with six unpaired electrons and 91% of the atoms' spin on one Eu, it has 6 Te at 3.20 to 3.31 Å, where Sb had 6 Te at 2.88 to 3.50 Å, and lies 0.4 Å off the site. At a charge of −1, with seven unpaired electrons and 99% of the atoms' spin on one Eu, it has 6 Te at 3.23 to 3.33 Å, where Sb had 6 Te at 2.88 to 3.50 Å, and lies 0.5 Å off the site.", "At a charge of 0 a carrier has a wide orbital, which in so small a cell gains up to 0.07 eV too much by exchange with itself, so it may be bound that much less.", "Where Eu has a partly filled d or f shell, its levels are less sure, since its structures and spins come from semilocal functionals, and a hybrid too can misplace such a shell. Spin–orbit coupling is left out, though it is strong in the f shell of Eu. No run was made at a positive charge, since the search stops where PBEsol shows no level of the defect's own for more holes, so such a state isn't ruled out.", "The remaining notes are on the crystal's structure and ground state.", "The ground state's band edges weren't searched for again with spin–orbit coupling, so its gap with that may be too wide."]}, "run_times": {"this_property": ["Our DFT code, r²SCAN single point, 2 runs (20 atoms): 11 s (16 k-points) and 35 s (60 k-points) on 4 vCPUs.", "Our DFT code, r²SCAN single point with band energies, 2 runs (20 atoms, 48 k-points): 9 s (bands at 12 k-points) and 27 s (bands at 75 k-points) on 16 vCPUs (AMD EPYC).", "Our DFT code, r²SCAN single point with band energies (20 atoms, 32 k-points, bands at 4 k-points): 28 s on 4 vCPUs (Intel Xeon 6975P-C).", "Our DFT code, HSE06 single point with band energies (20 atoms, 24 k-points, bands at 5 k-points): 6.2 min on 32 vCPUs (AMD EPYC).", "Our DFT code, r²SCAN DFPT Γ-point phonons, permittivity and Born charges with their ground state (20 atoms, 48 k-points, 180-point k-mesh for the density and further k-points of its own for the field's response): 19 s on one H100 GPU.", "Our DFT code, r²SCAN DFPT Γ-point phonons with their ground state (20 atoms, 144 k-points): 6.0 min on 16 vCPUs (AMD EPYC).", "pydefect, finite-size charge corrections, 9 runs: 2 to 4 s each on 4 vCPUs, summing to 25 s.", "Its runs, timed or not, include those on the perfect crystal, and the semilocal search for the defect's structures."]}}